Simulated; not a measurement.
{"formula": "TlYHgF6", "space_group": "P312", "property": "orbital make-up of the electronic states", "method": {"name": "r²SCAN, with Löwdin's projections of the states", "program": "our DFT code", "known_error": "In our tests on 61 crystals, our DFT code and VASP agreed within 0.05 eV on a centre and 1 point on a share nine times in ten, but another choice of orbitals often changes a share by 10 to 60% of itself, and typically moves a centre by 0.1 eV, or by 0.3 for an early metal's d and 0.7 for a metal's p."}, "notes": ["Our DFT code projects the states on free atoms' orbitals, made orthogonal by Löwdin's method, and our own script averages over energy, so counts and shares are approximate.", "A shell's centre is the mean energy of the middle 80% of its filled states, over all its element's atoms, and its marks are the means around their 10% and 90% points. Its count includes its share of the bonds, so a formally empty shell has one too.", "What a shell has below the lowest energy that is counted, as in the 2s bands of N, O and F, is left out, so its count can be short.", "Energies are from the valence-band top, and states are counted down to −12 eV, or −17 for Tl 6s and Hg 5d. A shell may have gaps between its marks, so its centre is a mean and needn't be a level. Weight in a distant band can pull a mark far out, and the centre too.", "The shares of the highest filled and the lowest empty state are means over any states that are degenerate with them. Those within 0.3 eV can differ, since a flatter band nearby can outweigh that state.", "The d shell of Y is wide enough to take in part of the neighbours' states, so its weight in the filled states can be too high.", "These states are calculated without spin–orbit coupling, which would split Hg 5d and Tl 6p.", "The remaining notes are on the crystal's structure and ground state.", "The gap of a halide in r²SCAN is typically 25 to 35% too narrow, by our tests."], "caution": "Some of these results are doubtful; see the notes after them.", "structure": {"cell": {"a": 6.15, "c": 5.44}, "sites": [["Tl", "1a", 0, 0, 0], ["Y", "1d", "1/3", "2/3", 0.5], ["Hg", "1f", "2/3", "1/3", 0.5], ["F", "6l", 0.0161, 0.3835, 0.712]], "relaxed_in": "r²SCAN", "starting_structure": "a calculated one from the Alexandria database"}, "values": {"filled_shells": {"Tl 6s": {"electrons_per_atom": 1.9, "centre_eV": -1.53, "lower_mark_eV": -4.0, "upper_mark_eV": -0.2}, "Tl 6p": {"electrons_per_atom": 0.3, "centre_eV": -2.83, "lower_mark_eV": -4.2, "upper_mark_eV": -1.8}, "Y 4d": {"electrons_per_atom": 1.0, "centre_eV": -3.29, "lower_mark_eV": -4.9, "upper_mark_eV": -2.1}, "Hg 5d": {"electrons_per_atom": 9.9, "centre_eV": -4.23, "lower_mark_eV": -5.2, "upper_mark_eV": -1.4}, "F 2p": {"electrons_per_atom": 5.6, "centre_eV": -2.67, "lower_mark_eV": -4.3, "upper_mark_eV": -1.5}}, "shares_within_0.3_eV_of_the_valence_band_top_percent": {"Tl 6s": 51, "F 2p": 41, "Hg 5d": 5, "Y 4d": 1, "the rest": 2}, "shares_within_0.3_eV_of_the_conduction_band_bottom_percent": {"F 2p": 18, "Tl 6p": 10, "Tl 6s": 2, "Y 4d": 1, "the rest": 68}, "shares_of_the_highest_filled_state_percent": {"Tl 6s": 46, "F 2p": 46, "Hg 5d": 7, "Y 4d": 1, "the rest": 1}, "shares_of_the_lowest_empty_state_percent": {"Tl 6p": 18, "F 2p": 16, "the rest": 66}}, "ground_state": {"method": "r²SCAN", "program": "our DFT code", "energy_above_hull_meV_per_atom": 124, "magnetic_order": "none"}, "notes_on_the_results": {"notes": ["The rest of the states lies in shells that aren't named, such as most elements' outer s, or in no orbital, as between the atoms. At the conduction-band bottom it is so large that the named shells are a poor description. Most metals' empty p shells aren't projected on, so their neighbours' counts and shares take in part of that weight."]}, "run_times": {"this_property": ["Our DFT code, r²SCAN single point with density of states (9 atoms, 5×5×5 k-mesh, 1,210-point k-mesh for the density of states): 8 s on 16 vCPUs (AMD EPYC)."]}}